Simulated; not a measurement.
{"formula": "La0.238Nd0.762AlO3", "space_group": "Pm-3m", "property": "random alloy", "of": {"alloy": "La1-xNdxAlO3", "x": 0.762}, "method": {"name": "r²SCAN on a special quasirandom cell of 105 atoms, at 0 K and without the entropy of mixing; the gap is HSE06's without spin–orbit coupling, self-consistent on one k-point, plus what a dense mesh adds in the end members, and with degenerate band edges averaged", "program": "Our DFT code, and icet 4.0 for the arrangement", "known_error": "We have no test on such alloys, and in our tests on seven alloys with a gap and no moments, whose interaction parameters were between 0 and 0.25 eV, those lay 0.03 eV from measured or fitted values on average, usually above."}, "notes": ["In our tests two codes' mixing energies differed by up to 1.3 meV per atom, which here would be 0.04 eV in the interaction parameter.", "Holding 4f in the core leaves false steps in volume: in our tests on insulators it was about 2% too large with Pr or Nd and 1 to 2% too small with Dy to Tm, against about 0.5% too large with La, Y or Lu. So the end members' difference in size, and the mixing energy that comes from it, can be far off where that difference is small.", "The distances are means over each shared site's 12 nearest atoms.", "Nd is calculated as trivalent, with its 4f electrons held in the core, so their moment and levels are left out. Its PAW file is pslibrary's, regenerated with an added f projector that was set by agreement with VASP.", "Holding 4f in the core leaves false steps in formation energy from one lanthanide to the next. In our tests against measurement, and relative to La₂O₃, the sesquioxides in plain r²SCAN are bound too weakly by 0.4 eV for each Pr, 0.25 for Nd and 0.1 for Sm, and too strongly by up to 0.1 for Tb to Er and 0.2 for Tm. Gd's and Lu's, with 4f in the valence, are 0.15 and 0.2 too weak on that scale. The steps are smaller in alloys. A frozen 4f shell overstates the lanthanides' contraction. In our r²SCAN tests against measured cells, insulators' volumes were typically 2% too large with Pr or Nd and 1 to 2% too small with Dy to Tm, against 0.5% too large with Y, La or Lu."], "caution": "Some of these results are doubtful; see the notes after them.", "structure": {"cell": {"a": 3.761}, "sites": [[{"La": 0.238, "Nd": 0.762}, "1a", 0, 0, 0], ["Al", "1b", 0.5, 0.5, 0.5], ["O", "3c", 0, 0.5, 0.5]], "relaxed_in": "r²SCAN", "starting_structure": "one between the relaxed LaAlO3 and NdAlO3, both begun in the structure of LaAlO3, which is a calculated one from the Materials Project"}, "values": {"band_gap_eV": null, "end_members_gaps_in_this_structure_eV": {"LaAlO3": 4.86, "NdAlO3": 4.33}, "mixing_energy_meV_per_atom": -2.5, "interaction_parameter_eV_per_shared_site": -0.069, "formation_energy_eV_per_atom": -3.573, "density_g_per_cm3": 6.8, "volume_Å3_per_atom": 10.64, "volume_above_vegards_law_percent": 0.4, "mean_nearest_neighbour_distances_Å": {"La–O": 2.67, "Nd–O": 2.66}}, "ground_state": {"method": "r²SCAN", "program": "our DFT code", "energy_above_hull_meV_per_atom": 14}, "notes_on_the_results": {"notes": ["Those differ slightly, which adds to the error of any difference between the runs, and can by itself fail a check.", "Its gap in HSE06 has no value. Taken as they stand, this cell's levels give 4.95 eV, but that is 0.5 eV above the line between the end members' gaps, which may come from a distortion that they weren't free to make, or from so small a cell's lack of the clusters that would narrow it.", "By a learned potential, NdAlO3 would distort in this structure and gain 9 meV per atom. Its energy and volume leave that out, while the alloy's cell was free to distort, so the mixing energy may be too low, and the departure from Vegard's law may be the distortion's.", "Among measured and predicted phases the hull is of NdAlO3 (R-3c) and LaAlO3 (R-3c), and lies 16 meV per atom below the end members in this structure, from which the mixing energy is taken.", "The structure is the supercell's average, in LaAlO3's symmetry, and the atoms lie up to 0.26 Å from its sites. A learned potential took the relaxation's first steps, and DFT finished it.", "The formation energy is relative to double hcp La, double hcp Nd, fcc Al and O₂ molecules."]}, "run_times": {"this_property": ["Our DFT code, r²SCAN single point, 2 runs (5 atoms): 2 s (686 k-points) and 7 s (256 k-points, spin-polarised) on 4 vCPUs.", "Our DFT code, r²SCAN relaxation (5 atoms, 256 k-points, 5 steps): 8 s on 4 vCPUs (Intel Xeon).", "Our DFT code, r²SCAN single point with band energies, 2 runs (5 atoms, 256 k-points): 3 s (bands at 16 k-points) and 7 s (bands at 72 k-points) on 4 vCPUs.", "The learned potential PET-OMat, first guess at the structure, which DFT may not use (5 atoms): 12 s on 4 vCPUs (AMD EPYC).", "Our DFT code, r²SCAN single point, 4 runs (5 atoms): from 4 s (686 k-points) to 6 s (256 k-points, spin-polarised) on 4 vCPUs, summing to 19 s.", "Our DFT code, r²SCAN relaxation (5 atoms, 256 k-points, 6 steps): 8 s on 4 vCPUs (AMD EPYC).", "Our DFT code, r²SCAN relaxation (105 atoms, 2×2×2 k-mesh, 10 steps): 3.1 min on 16 vCPUs (AMD EPYC).", "Our DFT code, r²SCAN single point with band energies, 3 runs (5 atoms, 256 k-points): from 5 s (bands at 72 k-points) to 5 s (bands at 10 k-points) on 4 vCPUs (AMD EPYC), summing to 15 s.", "Our DFT code, r²SCAN single point with band energies (105 atoms, 1 k-point, bands at 2 k-points): 14 s on 16 vCPUs (AMD EPYC).", "The learned potential PET-OMat, relaxations of the shaken end members, with the choice of their supercell (105 atoms): 87 s on 4 vCPUs (AMD EPYC).", "Our DFT code, HSE06 single point with band energies, 2 runs (5 atoms, bands at 2 k-points): 5 s (5×5×5 k-mesh) and 6 s (21 k-points) on 16 vCPUs (AMD EPYC).", "Our DFT code, HSE06 single point with band energies, 2 runs (5 atoms, bands at 2 k-points): 12 s (5×5×5 k-mesh) and 13 s (21 k-points) on 16 vCPUs (AMD EPYC).", "icet and the learned potential PET-OMat, search for a special quasirandom structure, and its relaxation to start DFT from (105 atoms): 4.3 min on 4 vCPUs (AMD EPYC).", "Our DFT code, HSE06 single point with unfolded bands (105 atoms, 1 k-point, bands at 2 k-points): 11 min on 16 vCPUs (AMD EPYC).", "Together these used 4.3 vCPU-hours.", "Its runs, timed or not, include those on its pure end members."]}}